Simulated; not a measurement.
{"formula": "BaAu4", "space_group": "I4/mmm", "property": "plasma frequency and Fermi velocity", "method": {"name": "r²SCAN", "program": "The DFT code and BoltzTraP2 26.3.1", "known_error": "In our tests on 28 metals, its plasma frequencies missed the measured ones by 13% in the median and were mostly too high, most of all in the magnets Fe and FeSn, at 1.7 and 2.6 times the measured."}, "notes": ["BoltzTraP2 interpolated the bands from 153 irreducible k-points. The sums over the Fermi surface are at 300 K, without spin–orbit coupling. The plasma frequency is Drude's, unscreened. All electrons are taken to have one mean free path λ, which isn't calculated. Correlations that make electrons heavier are left out."], "structure": {"cell": {"a": 4.65, "c": 11.325}, "sites": [["Ba", "2a", 0, 0, 0], ["Au", "4d", 0, 0.5, 0.25], ["Au", "4e", 0, 0, 0.3836]], "relaxed_in": "r²SCAN", "starting_structure": "a calculated one from the Alexandria database"}, "values": {"plasma_frequency_eV": 3.98, "rms_fermi_velocity_1e5_m_per_s": 9.25, "resistivity_times_mean_free_path_1e-16_ohm_m2": 29.3, "lowest_plasma_frequency_eV": 2.44, "highest_plasma_frequency_eV": 4.56, "resistivity_times_mean_free_path_along_best_axis_1e-16_ohm_m2": 22.4, "resistivity_times_mean_free_path_along_worst_axis_1e-16_ohm_m2": 76.0}, "ground_state": {"method": "r²SCAN", "program": "dft", "energy_above_hull_meV_per_atom": 38, "magnetic_order": "none"}, "notes_on_the_results": {"notes": ["The plasma frequency is 4.56 eV in the ab plane and 2.44 along c, with a root mean square of 3.98. On their own k-mesh, these sums have 0.17 states per eV and atom at the Fermi level.", "The resistivity times λ is 22.4 × 10⁻¹⁶ Ω m² in the ab plane and 76.0 along c, with a harmonic mean of 29.3."]}, "run_times": {"this_property": ["r²SCAN single point with band energies, 3 runs (5 atoms, 400 k-points): from 12 s (bands at 65 k-points) to 32 s (bands at 320 k-points) on 4 vCPUs (AMD EPYC), summing to 64 s.", "BoltzTraP2, band interpolation and Boltzmann transport, 2 runs (5 atoms, 3 bands): 11 s (65 irreducible k-points) and 11 s (153 irreducible k-points) on 4 vCPUs (AMD EPYC).", "Together these used 5.7 vCPU-minutes."]}}